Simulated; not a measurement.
{"formula": "KBe2F5", "space_group": "C2", "property": "band gap", "method": {"name": "HSE06, without phonons or spin–orbit coupling, but for the values that name the coupling", "program": "dft"}, "notes": ["Coordinates of k are in the reciprocal axes of the conventional cell."], "structure": {"cell": {"a": 8.025, "b": 4.394, "c": 5.893, "beta": 95.03}, "sites": [["K", "2a", 0, 0, 0], ["Be", "4c", 0.1655, 0.5732, 0.5943], ["F", "2b", 0, 0.7405, 0.5], ["F", "4c", 0.1612, 0.4733, 0.8347], ["F", "4c", 0.1891, 0.3076, 0.4234]], "relaxed_in": "r²SCAN", "starting_structure": "a calculated one from the Alexandria database"}, "values": {"band_gap_eV": 9.74, "gap_type": "direct", "valence_top_at": "Γ", "conduction_bottom_at": "Γ", "least_direct_gap_eV": 9.74, "band_gap_with_spin_orbit_eV": 9.73}, "ground_state": {"method": "r²SCAN", "program": "dft", "energy_above_hull_meV_per_atom": 0, "band_gap_eV": 8.35, "magnetic_order": "none"}, "notes_on_the_results": {"notes": ["The valence bands are as high at a point near k = (0.31, 0, 0.11), to within 0.01 eV.", "The gap with spin–orbit coupling is HSE06's, less the 0.01 eV that the coupling takes from the gap in r²SCAN on this structure."], "on_the_method": {"known_error": "In our tests on 19 halides to which it gave over 6 eV, HSE06 was 2 eV narrower than the measured gap on average."}}, "run_times": {"this_property": ["HSE06 single point with band energies (8 atoms, 64 k-points, bands at 5 k-points): 7 s on 16 vCPUs (AMD EPYC).", "r²SCAN+SOC single point with band energies (8 atoms, 96 k-points, with a search for the band edges over many further k-points): 11 s on 16 vCPUs (AMD EPYC).", "Together these used 4.8 vCPU-minutes.", "Of these, the runs added for a study of the band edges with spin–orbit coupling (methods run: r²SCAN+SOC) used 2.9 vCPU-minutes.", "A calculation may also rest on runs that weren't added for it."]}}